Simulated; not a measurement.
{"formula": "PbHS", "space_group": "P2_1/c", "property": "Bader charges", "method": {"name": "r²SCAN+rVV10, with Bader's analysis of the density", "program": "our DFT code", "known_error": "In our tests on over 100 crystals, our DFT code's and VASP's mean charges of an element differed by 0.01 e in the median, and by about 0.3 e at most, in perchlorates, where our DFT code's match a calculation with all the electrons."}, "notes": ["A Bader charge is not an oxidation state: in a salt it's usually smaller, and in an alloy it also counts how the atoms share the space.", "Our own script averages the atoms' charges, and gives any maximum of the density on a bond between two like atoms of a non-metal or metalloid to those atoms.", "The values leave out spin–orbit coupling.", "The remaining notes are on the crystal's structure and ground state.", "The gap in r²SCAN+rVV10 is typically 20 to 30% too narrow, by our tests.", "With spin–orbit coupling a gap in r²SCAN+rVV10 is usually too narrow, so it needn't be nearer the real one than the gap without."], "values": {"mean_charges_e": {"Pb": 1.03, "H": -0.02, "S": -1.02}, "mean_basin_volumes_Å3": {"Pb": 28.7, "H": 9.2, "S": 28.7}}, "structure": {"cell": {"a": 8.437, "b": 4.171, "c": 8.358, "beta": 104.63}, "sites": [["Pb", "4e", 0.1813, 0.2508, 0.1711], ["H", "4e", 0.4611, 0.5484, 0.9907], ["S", "4e", 0.1442, 0.7489, 0.4118]], "relaxed_in": "r²SCAN+rVV10", "starting_structure": "a calculated one from the Alexandria database"}, "ground_state": {"method": "r²SCAN+rVV10", "program": "our DFT code", "energy_above_hull_meV_per_atom": 63, "magnetic_order": "none"}, "notes_on_the_results": {"notes": ["The basins leave out 6% of the cell, where the density is under 0.001 electrons per bohr³."]}, "run_times": {"this_property": ["Our DFT code, r²SCAN+rVV10 single point with Bader charges (12 atoms, 144 k-points): 7 s on 16 vCPUs (Intel Xeon)."]}}